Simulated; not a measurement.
{"material": "ZrO2 with Al on 3.12% of the cation sites, Ga on 3.12% of the cation sites and compensating vacancies on 1.56% of the O sites, stress-free", "wanted": "its permittivity, stiffness and piezoelectric constants", "series": ["ZrO2 with 1 X on cation sites, 1 Ga on cation sites and 1 anion vacancy, in a cell of 32 formula units, stress-free: the element X changes", "ZrO2 with 1 Al on cation sites, 1 X on cation sites and 1 anion vacancy, in a cell of 32 formula units, stress-free: the element X changes", "Fluorite oxides with 1 Al on cation sites, 1 Ga on cation sites and 1 anion vacancy, in a cell of 32 formula units, stress-free: the host changes", "ZrO2 with n Al on cation sites, n Ga on cation sites and n anion vacancies, in a cell of 32 formula units, stress-free: the number n changes"], "method": "Plane-wave PAW DFT in our DFT code, at 0 K, in a neutral periodic cell of 32 formula units, Zr30AlGaO63, with a smooth cutoff centred at 570 eV (510 in HSE06). Structures were searched with the learned potential PET-MAD, and relaxed on the forces of r²SCAN+rVV10. The cations are in one fixed quasi-random arrangement. Vacancies and guest anions are on the lowest sites that a search of each stress-free phase found. The search for the tetragonal phase leans against forms in which Hf and Zr lose their eighth bond, so such a form can lie lower. The cell's edges are relaxed and its angles held, but for the monoclinic one. Values in r²SCAN, PBEsol, LDA and HSE06 are each relaxed again in that functional, on its own lattice. Gaps are between the last filled and the first empty level on four k-points that include Γ, after a search for lower electronic states. Optical permittivities and Born charges are by perturbation theory, on k-points that our DFT code refines. The ions' harmonic response, the stiffness and the Berry phases are by finite differences on the k-point (¼, ¼, ¼), and in HSE06 on those four points.", "definitions": "Permittivities are relative and at fixed strain, stiffnesses are at fixed field, and piezoelectric constants are the proper ones. All are those of one domain, with no part from moving walls, hopping defects or a change of phase. Axes 1, 2 and 3 are x, y and z, which lie along or near each cell's a, b and c. In the polar phase a is the long axis, and c points along the polarisation as counted from the fluorite structure. The tetragonal phase has a cell like the fluorite's, and its fourfold axis is that of its largest shift, which is usually a. d33f is along c, with the plane across it clamped. A mean is a third of the trace. The effective polar frequency is that at which one vibration with all the Born charges' strength would give the ions' part of the permittivity. The shifts are means along axis 3, for a field or a strain along it, and linearity is tested only there. Coordinations are Hoppe's effective ones.", "known_errors": ["Mean errors of r²SCAN+rVV10 against measurements at room temperature, with marks that were set beforehand: monoclinic and polar fluorites' static permittivity, 17% on 4 values (mark 25%); bulk yttria-stabilised zirconia's static permittivity, 21% on 4 values (mark 20%) and 44% on 1 change with doping, which misses; doped tetragonal and cubic films' static permittivity, 41% on 6 values (mark 25%), which misses; yttria-stabilised zirconia's optical permittivity, 9% on 1 value (mark 10%).", "For HfO2 and its alloys alone, the sizes were off by these amounts: static permittivity −31 to +145% (8 values).", "For ZrO2 and its alloys alone, the sizes were off by these amounts: static permittivity −11 to +27% (6 values); optical permittivity +9% (1 value).", "Laboratories differ by up to about half on these permittivities. Stiffnesses, piezoelectric constants, strained films and uncompensated vacancies weren't checked against measurements.", "Against denser k-meshes, in one or two doped cells, the semilocal permittivities, stiffnesses and e33 moved by 0.2% at most, and the shears' e by under 2%, but the one k-point splits tetragonal HfO2's two equal principal values by up to 6%.", "In 16 polar cells VASP, along our DFT code's patterns of shifts, differed on average by 2.9% in the ions' part of ε33, 3.7% in e33 and 0.6% in C33.", "In 3 doped hafnias, the standard deviation between two or three quasi-random arrangements was 0 to 2% in the monoclinic phase's mean static permittivity, 1 to 5% in the polar one's, 18 to 39% in the tetragonal one's and 7 to 43% in e33.", "In 5 doped zirconias, the standard deviation between two or three quasi-random arrangements was 0 to 1% in the monoclinic phase's mean static permittivity, 1 to 10% in the polar one's, 2 to 7% in the tetragonal one's and 3 to 32% in e33."], "doubts": ["Some of these results are doubtful; see the notes after them."], "phases": {"polar orthorhombic (Pca2₁)": {"mean_static_permittivity": {"r²SCAN+rVV10": 28.6, "r²SCAN": 29.0, "PBEsol": 30.0, "LDA": 28.8, "HSE06": 27.4}, "static_permittivity_11_22_33": {"r²SCAN+rVV10": [21.2, 28.0, 36.7], "r²SCAN": [21.5, 29.3, 36.1], "PBEsol": [22.8, 29.6, 37.5], "LDA": [21.8, 27.6, 37.0], "HSE06": [20.8, 28.0, 33.5]}, "mean_optical_permittivity": {"r²SCAN+rVV10": 4.96, "r²SCAN": 4.94, "PBEsol": 5.41, "LDA": 5.4, "HSE06": 4.6}, "e33_C_per_m2": {"r²SCAN+rVV10": -1.51, "r²SCAN": -1.18, "PBEsol": -1.58, "LDA": -1.79, "HSE06": -1.07}, "e31_C_per_m2": {"r²SCAN+rVV10": -1.51, "r²SCAN": -1.53, "PBEsol": -1.57, "LDA": -1.01, "HSE06": -1.57}, "e32_C_per_m2": {"r²SCAN+rVV10": -2.12, "r²SCAN": -1.92, "PBEsol": -2.05, "LDA": -1.88, "HSE06": -1.73}, "e15_C_per_m2": {"r²SCAN+rVV10": -0.23, "r²SCAN": -0.23, "PBEsol": -0.34, "LDA": -0.27, "HSE06": -0.25}, "e24_C_per_m2": {"r²SCAN+rVV10": 1.06, "r²SCAN": 1.08, "PBEsol": 1.1, "LDA": 1.07, "HSE06": 0.97}, "d33_pm_per_V": {"r²SCAN+rVV10": -2.2, "r²SCAN": -1.0, "PBEsol": -3.0, "LDA": -4.2, "HSE06": -0.8}, "d31_pm_per_V": {"r²SCAN+rVV10": -3.2, "r²SCAN": -3.5, "PBEsol": -4.5, "LDA": -1.9, "HSE06": -4.0}, "d32_pm_per_V": {"r²SCAN+rVV10": -4.4, "r²SCAN": -4.1, "PBEsol": -3.9, "LDA": -3.3, "HSE06": -3.3}, "d15_pm_per_V": {"r²SCAN+rVV10": -4.3, "r²SCAN": -4.3, "PBEsol": -8.2, "LDA": -5.9, "HSE06": -4.8}, "d24_pm_per_V": {"r²SCAN+rVV10": 16.7, "r²SCAN": 16.6, "PBEsol": 21.0, "LDA": 18.2, "HSE06": 14.1}, "d33f_pm_per_V": {"r²SCAN+rVV10": -4.47, "r²SCAN": -3.27, "PBEsol": -5.41, "LDA": -5.89, "HSE06": -2.85}, "C11_C22_C33_GPa": {"r²SCAN+rVV10": [317, 376, 386], "r²SCAN": [301, 374, 387], "PBEsol": [306, 361, 368], "LDA": [341, 386, 385], "HSE06": [298, 387, 398]}, "C23_C13_C12_GPa": {"r²SCAN+rVV10": [128, 98, 125], "r²SCAN": [129, 93, 118], "PBEsol": [124, 96, 123], "LDA": [134, 112, 144], "HSE06": [132, 89, 116]}, "C44_C55_C66_GPa": {"r²SCAN+rVV10": [67, 54, 93], "r²SCAN": [67, 51, 87], "PBEsol": [59, 48, 89], "LDA": [63, 55, 101], "HSE06": [70, 51, 88]}, "Hill_bulk_and_shear_moduli_GPa": {"r²SCAN+rVV10": [195, 85], "r²SCAN": [191, 84], "PBEsol": [186, 78], "LDA": [206, 85], "HSE06": [192, 86]}, "gap_eV": {"r²SCAN+rVV10": 4.02, "r²SCAN": 4.04, "PBEsol": 3.57, "LDA": 3.59, "HSE06": 5.18}, "lattice_constants_A": {"r²SCAN+rVV10": [5.26, 5.047, 5.074], "r²SCAN": [5.279, 5.058, 5.087], "PBEsol": [5.245, 5.036, 5.063], "LDA": [5.194, 5.003, 5.024], "HSE06": [5.264, 5.042, 5.072]}, "what_explains_them_in_r²SCAN+rVV10": {"volume_per_cation_site_A3": 33.67, "density_g_per_cm3": 5.92, "by_element": {"Al": {"coordination": 4.1, "bond_A": 1.846, "bader_charge_e": 2.59, "mean_born_charge_e": 3.32, "shift_against_O_pm_per_MV_per_cm": 1.38, "shift_against_O_pm_per_percent_of_strain": -2.66}, "Zr": {"coordination": 6.5, "bond_A": 2.138, "bader_charge_e": 2.69, "mean_born_charge_e": 5.33, "shift_against_O_pm_per_MV_per_cm": 1.4, "shift_against_O_pm_per_percent_of_strain": -1.06}, "Ga": {"coordination": 5.6, "bond_A": 1.999, "bader_charge_e": 2.02, "mean_born_charge_e": 3.59, "shift_against_O_pm_per_MV_per_cm": 1.5, "shift_against_O_pm_per_percent_of_strain": -0.96}, "O": {"coordination": 3.3, "bond_A": 2.122, "bader_charge_e": -1.35, "mean_born_charge_e": -2.65}}, "largest_shear_stress_that_the_held_shape_leaves_GPa": 0.6, "anions'_mean_polar_shift_A": 0.234, "vacancies'_and_guest_anions'_sites": [{"what": "anion vacancy", "bonded_sites": ["Al", "Zr", "Zr"], "nearest_dopant_A": 2.1}], "effective_polar_frequency_per_cm": 278, "ions'_part_of_the_permittivity_33": {"linear": 31.7, "between fields of ±1 MV/cm": 32.2}, "with_the_ions_clamped": {"e33_C_per_m2": 0.58, "C33_GPa": 433}, "ions'_part_of_e33_C_per_m2": {"linear": -2.09, "between strains of ±0.5%": -2.1}}}, "tetragonal (P4₂/nmc)": {"mean_static_permittivity": {"r²SCAN+rVV10": 41.6, "r²SCAN": 47.3, "PBEsol": 44.4, "LDA": 36.4, "HSE06": 45.5}, "static_permittivity's_principal_values": {"r²SCAN+rVV10": [19.2, 47.2, 58.4], "r²SCAN": [19.0, 51.3, 71.7], "PBEsol": [20.6, 51.2, 61.5], "LDA": [21.4, 41.8, 45.9], "HSE06": [19.1, 47.6, 69.9]}, "mean_optical_permittivity": {"r²SCAN+rVV10": 5.0, "r²SCAN": 4.97, "PBEsol": 5.46, "LDA": 5.47, "HSE06": 4.64}, "Hill_bulk_and_shear_moduli_GPa": {"r²SCAN+rVV10": [183, 61]}, "gap_eV": {"r²SCAN+rVV10": 4.38, "r²SCAN": 4.37, "PBEsol": 3.96, "LDA": 3.99, "HSE06": 5.54}, "lattice_constants_A": {"r²SCAN+rVV10": [5.191, 5.067, 5.068], "r²SCAN": [5.219, 5.079, 5.079], "PBEsol": [5.169, 5.056, 5.057], "LDA": [5.099, 5.018, 5.022], "HSE06": [5.199, 5.063, 5.063]}, "share_of_Hf_and_Zr_with_eight_bonds_of_those_that_vacancies_allow": {"r²SCAN+rVV10": 0.95, "r²SCAN": 0.91, "PBEsol": 0.99, "LDA": 1.0, "HSE06": 0.91}, "what_explains_them_in_r²SCAN+rVV10": {"volume_per_cation_site_A3": 33.33, "density_g_per_cm3": 5.981, "by_element": {"Al": {"coordination": 4.0, "bond_A": 1.822, "bader_charge_e": 2.59, "mean_born_charge_e": 3.24, "shift_against_O_pm_per_MV_per_cm": 0.99}, "Zr": {"coordination": 6.5, "bond_A": 2.145, "bader_charge_e": 2.69, "mean_born_charge_e": 5.38, "shift_against_O_pm_per_MV_per_cm": 1.96}, "Ga": {"coordination": 4.0, "bond_A": 1.898, "bader_charge_e": 1.98, "mean_born_charge_e": 3.33, "shift_against_O_pm_per_MV_per_cm": 1.05}, "O": {"coordination": 3.2, "bond_A": 2.122, "bader_charge_e": -1.35, "mean_born_charge_e": -2.67}}, "largest_shear_stress_that_the_held_shape_leaves_GPa": 0.7, "anions'_mean_tetragonal_shift_along_a_b_c_A": [0.28, 0.0, 0.06], "vacancies'_and_guest_anions'_sites": [{"what": "anion vacancy", "bonded_sites": ["Ga", "Zr", "Zr", "Zr"], "nearest_dopant_A": 2.4}], "effective_polar_frequency_per_cm": 224, "ions'_part_of_the_permittivity_33": {"linear": 47.2, "between fields of ±1 MV/cm": 47.2}}}, "monoclinic (P2₁/c)": {"mean_static_permittivity": {"r²SCAN+rVV10": 19.3, "r²SCAN": 19.6, "PBEsol": 20.1, "LDA": 19.2, "HSE06": 18.8}, "static_permittivity's_principal_values": {"r²SCAN+rVV10": [16.2, 20.0, 21.7], "r²SCAN": [16.5, 20.2, 22.0], "PBEsol": [16.9, 20.9, 22.7], "LDA": [16.1, 20.0, 21.5], "HSE06": [16.2, 19.3, 21.0]}, "mean_optical_permittivity": {"r²SCAN+rVV10": 4.78, "r²SCAN": 4.75, "PBEsol": 5.19, "LDA": 5.19, "HSE06": 4.43}, "Hill_bulk_and_shear_moduli_GPa": {"r²SCAN+rVV10": [187, 84]}, "gap_eV": {"r²SCAN+rVV10": 4.1, "r²SCAN": 4.14, "PBEsol": 3.55, "LDA": 3.53, "HSE06": 5.3}, "lattice_constants_A": {"r²SCAN+rVV10": [5.318, 5.135, 5.174], "r²SCAN": [5.341, 5.152, 5.179], "PBEsol": [5.302, 5.125, 5.172], "LDA": [5.249, 5.084, 5.139], "HSE06": [5.327, 5.144, 5.161]}, "what_explains_them_in_r²SCAN+rVV10": {"angles_deg": [90.0, 90.0, 99.2], "volume_per_cation_site_A3": 34.87, "density_g_per_cm3": 5.716, "by_element": {"Al": {"coordination": 5.6, "bond_A": 1.952, "bader_charge_e": 2.6, "mean_born_charge_e": 3.5, "shift_against_O_pm_per_MV_per_cm": 0.66}, "Zr": {"coordination": 6.5, "bond_A": 2.133, "bader_charge_e": 2.68, "mean_born_charge_e": 5.25, "shift_against_O_pm_per_MV_per_cm": 0.57}, "Ga": {"coordination": 4.6, "bond_A": 1.955, "bader_charge_e": 1.97, "mean_born_charge_e": 3.34, "shift_against_O_pm_per_MV_per_cm": 0.83}, "O": {"coordination": 3.3, "bond_A": 2.123, "bader_charge_e": -1.35, "mean_born_charge_e": -2.61}}, "largest_shear_stress_that_the_held_shape_leaves_GPa": 0.7, "vacancies'_and_guest_anions'_sites": [{"what": "anion vacancy", "bonded_sites": ["Ga", "Zr", "Zr"], "nearest_dopant_A": 2.1}], "effective_polar_frequency_per_cm": 348, "ions'_part_of_the_permittivity_33": {"linear": 15.1, "between fields of ±1 MV/cm": 15.1}}}}, "changes": {"from": "ZrO2, stress-free", "the polar phase's mean static permittivity": {"r²SCAN+rVV10": 3.6, "r²SCAN": 3.2, "PBEsol": 3.6, "LDA": 4.3, "HSE06": 2.6, "methods_agree_on_the_sign": "yes"}, "the polar phase's e33, in C/m²": {"r²SCAN+rVV10": 0.15, "r²SCAN": 0.3, "PBEsol": -0.02, "LDA": -0.01, "HSE06": 0.34, "methods_agree_on_the_sign": "no"}, "the polar phase's d33 with its plane clamped, in pm/V": {"r²SCAN+rVV10": -0.04, "r²SCAN": 0.63, "PBEsol": -1.12, "LDA": -1.13, "HSE06": 0.71, "methods_agree_on_the_sign": "no"}, "the tetragonal phase's mean static permittivity": {"r²SCAN+rVV10": -7.1, "r²SCAN": -9.5, "PBEsol": -7.1, "LDA": -3.8, "HSE06": -6.8, "methods_agree_on_the_sign": "yes"}, "the monoclinic phase's mean static permittivity": {"r²SCAN+rVV10": -0.5, "r²SCAN": -0.5, "PBEsol": -0.5, "LDA": -0.3, "HSE06": -0.4, "methods_agree_on_the_sign": "yes"}}, "r²SCAN+rVV10_structure_of_the_polar_phase": {"cell_A": [[10.519, 0.0, 0.0], [0.0, 10.094, 0.0], [0.0, 0.0, 10.148]], "fractional_positions": {"Al": "0.0003 0.9989 0.9923", "Zr": "0.9860 0.9935 0.4994; 0.0127 0.7625 0.7556; 0.0147 0.7664 0.2412; 0.9790 0.4923 0.9953; 0.9891 0.4958 0.4970; 0.0031 0.2533 0.7514; 0.0168 0.2537 0.2495; 0.7647 0.9899 0.7557; 0.7585 0.9890 0.2543; 0.7353 0.7457 0.9852; 0.7354 0.7579 0.5011; 0.7670 0.4910 0.2538; 0.7288 0.2710 0.9852; 0.7396 0.2649 0.5107; 0.4924 0.9900 0.0022; 0.4862 0.9922 0.5035; 0.5121 0.7512 0.7487; 0.5178 0.7529 0.2493; 0.4775 0.4888 0.0044; 0.4865 0.4918 0.5047; 0.5087 0.2565 0.7499; 0.5223 0.2573 0.2568; 0.2635 0.9911 0.7553; 0.2691 0.9917 0.2511; 0.2369 0.7566 0.0015; 0.2330 0.7585 0.5011; 0.2580 0.4924 0.7508; 0.2641 0.4887 0.2544; 0.2294 0.2517 0.0013; 0.2356 0.2579 0.5040", "Ga": "0.7759 0.5050 0.7332", "O": "0.8620 0.8537 0.8697; 0.8854 0.8604 0.6211; 0.8620 0.8548 0.3679; 0.9017 0.9128 0.1160; 0.9278 0.5977 0.8237; 0.8184 0.5930 0.5690; 0.9345 0.5940 0.3185; 0.8188 0.5940 0.0801; 0.8465 0.3739 0.8610; 0.8914 0.3619 0.6195; 0.8672 0.3571 0.3719; 0.8817 0.3416 0.1146; 0.9147 0.1054 0.8718; 0.8291 0.1042 0.5973; 0.9254 0.0952 0.3279; 0.6121 0.8843 0.8728; 0.6364 0.8961 0.6244; 0.6154 0.8933 0.3727; 0.6492 0.8787 0.1221; 0.6785 0.6435 0.8162; 0.5650 0.6635 0.5676; 0.6820 0.6548 0.3250; 0.5657 0.6535 0.0699; 0.5934 0.3743 0.8885; 0.6412 0.3998 0.6390; 0.6179 0.3922 0.3821; 0.6340 0.3921 0.1289; 0.6719 0.1493 0.8293; 0.5712 0.1616 0.5753; 0.6859 0.1560 0.3369; 0.6091 0.1341 0.0932; 0.3636 0.8562 0.8763; 0.3844 0.8573 0.6264; 0.3658 0.8558 0.3757; 0.3969 0.8584 0.1245; 0.4264 0.5896 0.8248; 0.3175 0.5922 0.5733; 0.4326 0.5878 0.3224; 0.3124 0.5888 0.0774; 0.3498 0.3577 0.8759; 0.3844 0.3594 0.6270; 0.3681 0.3543 0.3786; 0.3862 0.3496 0.1279; 0.4283 0.0931 0.8320; 0.3227 0.0946 0.5800; 0.4357 0.0919 0.3264; 0.3296 0.0941 0.0762; 0.1077 0.9021 0.8864; 0.1352 0.8946 0.6288; 0.1130 0.8936 0.3767; 0.1526 0.8804 0.1331; 0.1789 0.6616 0.8239; 0.0680 0.6596 0.5769; 0.1790 0.6568 0.3240; 0.0609 0.6610 0.0673; 0.1014 0.3877 0.8732; 0.1348 0.3915 0.6248; 0.1173 0.3904 0.3745; 0.1327 0.3887 0.1236; 0.1736 0.1558 0.8237; 0.0699 0.1548 0.5787; 0.1818 0.1550 0.3284; 0.0694 0.1388 0.0802"}}, "notes_on_the_results": {"doubts": ["The methods disagree widely on the polar phase's e33, in C/m²: from -1.79 to -1.07."]}, "run_times": ["one phase's search with PET-MAD, and its r²SCAN+rVV10 relaxations in our DFT code, 6 runs (95 atoms): 381 to 3,626 s each on 8 vCPUs (AMD EPYC, Intel Xeon).", "r²SCAN+rVV10 relaxations and responses to fields and strains, for 3 phases, in our DFT code (95 atoms): 4,049 s on 16 vCPUs (Intel Xeon 6975P-C).", "the phases relaxed again in r²SCAN, in our DFT code, with steps from PET-MAD (95 atoms): 388 s on 8 vCPUs (Intel Xeon).", "r²SCAN relaxations and responses to fields and strains, for 3 phases, in our DFT code (95 atoms): 4,142 s on 16 vCPUs (Intel Xeon Platinum 8259CL).", "the phases relaxed again in PBEsol, in our DFT code, with steps from PET-MAD (95 atoms): 317 s on 8 vCPUs (Intel Xeon).", "PBEsol relaxations and responses to fields and strains, for 3 phases, in our DFT code (95 atoms): 1,158 s on 16 vCPUs (Intel Xeon).", "the phases relaxed again in LDA, in our DFT code, with steps from PET-MAD (95 atoms): 358 s on 8 vCPUs (Intel Xeon).", "LDA relaxations and responses to fields and strains, for 3 phases, in our DFT code (95 atoms): 799 s on 16 vCPUs (AMD EPYC).", "HSE06 relaxations and responses to fields and strains, for 3 phases, in our DFT code (95 atoms): 339 s on one H100."]}